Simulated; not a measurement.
{"formula": "Pd3AgZn", "space_group": "C2/m", "property": "relaxed structure and formation energy", "method": {"name": "r²SCAN", "program": "dft", "known_error": "On alloys and other crystals with few anions or none in our tests, it missed measured formation enthalpies by 0.05 eV per atom and volumes by 1.5% on average. Its competing phases and elements may have used any of our builds. Put on one zero, their energies agreed within 0.13 meV per atom in nine of ten, but about one magnetic run in fifty ended in another state."}, "notes": ["The hull is built from a list of measured and predicted phases of these elements, in the same method. Most of those were relaxed by a learned potential and then loosely by DFT, which in a few left the potential's cell as it was.", "In our tests the cohesive energies of 22 transition metals missed by 0.4 eV per atom on average, and a compound carries its elements' errors in proportion.", "The states at the Fermi level are averaged over about 0.1 eV.", "A label such as Pd1 counts that element's sites, in the structure's order.", "The formation energy is relative to fcc Pd (ferromagnetic in r²SCAN, unlike the real metal; the moments lower that metal by about 10 meV per Pd atom), fcc Ag and hcp Zn.", "Our list of phases has no other structure of this formula, so none was compared."], "structure": {"cell": {"a": 14.809, "b": 2.89, "c": 7.236, "beta": 104.23}, "sites": [["Pd", "4i", -0.001, 0, 0.2879], ["Pd", "4i", 0.1935, 0, 0.3569], ["Pd", "4i", 0.2005, 0, 0.8397], ["Ag", "4i", 0.404, 0, 0.9554], ["Zn", "4i", 0.3914, 0, 0.4428]], "relaxed_in": "r²SCAN", "before_relaxation": {"source": "a calculated one from the Alexandria database", "space_group": "C2/m", "cell": {"a": 16.475, "b": 2.93, "c": 6.572, "beta": 101.71}, "sites": [["Pd", "4i", 0.0081, 0, 0.2805], ["Pd", "4i", 0.1873, 0, 0.3749], ["Pd", "4i", 0.2085, 0, 0.8269], ["Ag", "4i", 0.3992, 0, 0.9682], ["Zn", "4i", 0.4001, 0, 0.4222]]}}, "values": {"formation_energy_eV_per_atom": -0.303, "energy_above_hull_meV_per_atom": 16, "cohesive_energy_eV_per_atom": 3.63, "band_gap_eV": 0.0, "states_at_fermi_level_per_eV_per_atom": 0.32, "unenhanced_sommerfeld_coefficient_mJ_per_K2_per_mol_of_atoms": 0.76, "density_g_per_cm3": 10.9, "volume_Å3_per_atom": 15.01, "magnetic_order": "none", "dimensions_of_bonding": 3, "is_polar": false, "nearest_neighbours_Å": {"Pd–Zn": 2.58, "Ag–Ag": 2.76}, "neighbours": {"Pd1": "4 Zn (2 at 2.60 and 2 at 2.64 Å), 5 Pd at 2.80 to 3.06 Å and 4 Ag (2 at 2.86 and 2 at 2.91 Å)", "Pd2": "3 Zn (2 at 2.58 and 1 at 2.84 Å), 7 Pd at 2.73 to 2.89 Å and 2 Ag at 2.77 Å [cuboctahedron]", "Pd3": "2 Zn at 2.60 Å, 7 Pd at 2.77 to 2.89 Å and 3 Ag (2 at 2.79 and 1 at 2.92 Å) [cuboctahedron]", "Ag": "3 Ag (1 at 2.76 and 2 at 2.89 Å) and 9 Pd at 2.77 to 2.92 Å [cuboctahedron]", "Zn": "9 Pd at 2.58 to 2.84 Å and 2 Zn at 2.89 Å"}, "shortest_distances_of_other_pairs_Å": {"Ag–Zn": 3.58}, "lowest_mixture_of_other_formulas": [{"formula": "Pd2Zn", "space_group": "Pnma", "share_of_atoms": 0.6, "formation_energy_eV_per_atom": -0.48, "structure_is_from": "the Materials Project"}, {"formula": "PdAg", "space_group": "R-3m", "share_of_atoms": 0.4, "formation_energy_eV_per_atom": -0.076, "structure_is_from": "the Materials Project"}], "energy_above_that_mixture_meV_per_atom": 16}, "notes_on_the_results": {"notes": ["DFT reaches this structure both by itself and after a learned potential has taken the relaxation's first steps. No distortion of lower symmetry was looked for, except any that an order of spins or orbitals brings, so the crystal may be unstable against one.", "No lower state came from starting with parallel spins."]}, "run_times": {"relaxation_and_ground_state": ["The learned potential PET-MAD, first guess at the structure, which DFT may not use (10 atoms): 14 s on 4 vCPUs (AMD EPYC).", "r²SCAN single point, 3 runs (10 atoms): from 15 s (225 k-points, light settings) to 18 s (80 k-points, spin-polarised) on 4 vCPUs (AMD EPYC), summing to 49 s.", "r²SCAN single point, 3 runs (10 atoms): from 9 s (225 k-points, spin-polarised, light settings) to 10 s (648 k-points) on 16 vCPUs (AMD EPYC), summing to 28 s.", "r²SCAN relaxation, 4 runs (10 atoms): from 8 s (108 k-points, 4 steps) to 22 s (320 k-points, 8 steps) on 16 vCPUs (AMD EPYC), summing to 56 s.", "r²SCAN single point with band energies (10 atoms, 360 k-points, bands at 414 k-points): 17 s on 16 vCPUs (AMD EPYC).", "Together these used 31 vCPU-minutes."]}}